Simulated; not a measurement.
{"formula": "Ho3Ir3Ga8", "space_group": "Immm", "property": "Bader charges", "method": {"name": "r²SCAN, with Bader's analysis of the density", "program": "our DFT code", "known_error": "In our tests on ten compounds of lanthanides with 4f in the core, our DFT code's charge on the lanthanide was 0.03 to 0.08 e higher than VASP's, and no other element's differed by more."}, "notes": ["Sites are numbered by element in the order of the structure's list, and are given only where an element's atoms differ by 0.05 e or more.", "A Bader charge is not an oxidation state: in a salt it's usually smaller, and in an alloy it also counts how the atoms share the space.", "Our own script averages the atoms' charges, and gives any maximum of the density on a bond between two like atoms of a non-metal or metalloid to those atoms.", "Electrons between the atoms, as in an electride, count as an atom's unless the density has a maximum there.", "The values leave out spin–orbit coupling.", "The remaining notes are on the crystal's structure and ground state.", "Ho is calculated as trivalent, with its 4f electrons held in the core, so their moment and levels are left out. Its PAW file is pslibrary's, regenerated with an added f projector that was set by agreement with VASP.", "The ground state's values with spin–orbit coupling are our DFT code's without it, plus the changes that VASP finds in r²SCAN, since our DFT code can't add it with our PAW files that hold 4f electrons in the core."], "values": {"mean_charges_e": {"Ho": 1.61, "Ir": -1.27, "Ga": -0.13}, "charges_of_unlike_sites_e": {"Ir1": -1.07, "Ir2": -1.38, "Ga1": 0.07, "Ga2": -0.32}, "mean_basin_volumes_Å3": {"Ho": 16.0, "Ir": 21.3, "Ga": 17.0}}, "structure": {"cell": {"a": 4.157, "b": 9.734, "c": 12.258}, "sites": [["Ho", "2a", 0, 0, 0], ["Ho", "4i", 0, 0, 0.3312], ["Ir", "2d", 0.5, 0, 0.5], ["Ir", "4h", 0, 0.2222, 0.5], ["Ga", "8l", 0, 0.2843, 0.1234], ["Ga", "8l", 0, 0.3707, 0.3296]], "relaxed_in": "r²SCAN", "starting_structure": "a calculated one from the Materials Project"}, "ground_state": {"method": "r²SCAN", "program": "our DFT code", "energy_above_hull_meV_per_atom": 60, "magnetic_order_without_4f_moments": "none"}, "run_times": {"this_property": ["Our DFT code, r²SCAN single point with Bader charges (14 atoms, 375 k-points): 19 s on 16 vCPUs (AMD EPYC)."]}}